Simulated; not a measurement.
{"formula": "GeS2", "space_group": "I-42d", "property": "lattice thermal conductivity", "of": {"temperature_K": 600}, "method": {"name": "the phonons' Boltzmann equation with three-phonon, four-phonon and isotope scattering, and wave-like tunnelling between branches, on forces from r²SCAN", "program": "The DFT code, phono3py 4.13 and FourPhonon 1.3, with our own scripts for the force constants", "known_error": "In our test of r²SCAN near 300 K on 44 crystals that are bonded in three dimensions, it lay typically 13% above single crystals' measured values and 50% above polycrystals', and one in ten was off by a factor of 2."}, "notes": ["The conductivity is a mean over directions, for the perfect lattice as it is at 0 K, whether or not that survives to this temperature.", "The force constants were fitted to the forces in 156 randomly displaced supercells, with Born charges found by perturbation theory with r²SCAN.", "The strongest bonds set the cubic forces' share, which says little of a loosely held atom.", "The carriers' medians are weighted by the heat that each mode carries, and that of the free path needn't be the product of the other two. These medians follow whichever modes still carry the heat, so more scattering can raise them.", "Branches are counted from the lowest at each wavevector.", "The phonons' mesh has 2,366 wavevectors, and a listed mode's share of the heat is that of all its equivalent wavevectors together. The modes nearest Γ also stand for the longer waves that the mesh misses, so their shares, and those of the lowest frequencies, depend on the mesh. The four-phonon rates are sampled at random, so the lifetime and share of a mode that is scattered mostly that way can be far off.", "Tunnelling between branches is in the conductivity, and is left out of the shares of the heat and of the medians. Tunnelling isn't calculated again for any figure in grains, with one isotope or without four-phonon scattering.", "The grains' walls are taken to scatter every phonon.", "Wavevectors q are in the reciprocal axes of the conventional cell.", "The remaining notes are on the crystal's structure and ground state.", "The measured crystal that matches it was made under high pressure, and may be only metastable at normal pressure.", "A real form can lie above another if it is made at high pressure or temperature. DFT can also misrank two forms, as r²SCAN puts rutile above anatase, and hcp Co above bcc.", "The gap in r²SCAN is typically 20 to 30% too narrow, by our tests."], "caution": "The crystal's structure or ground state is in some doubt; see the notes after the results.", "structure": {"cell": {"a": 5.676, "c": 9.018}, "sites": [["Ge", "4a", 0, 0, 0], ["S", "8d", 0.2283, 0.25, 0.125]], "relaxed_in": "r²SCAN", "starting_structure": "a measured one from the Crystallography Open Database"}, "values": {"conductivity_W_per_m_K": 3.3, "conductivity_by_axis_W_per_m_K": {"a": 3.0, "b": 3.0, "c": 4.0}, "isotopically_pure_conductivity_W_per_m_K": 3.4, "conductivity_in_100_nm_grains_W_per_m_K": 2.5, "lattice_thermal_diffusivity_mm2_per_s": 2.0, "isochoric_heat_capacity_MJ_per_m3_K": 1.65, "heat_carriers": {"median_free_path_nm": 18, "median_speed_km_per_s": 2.2, "median_lifetime_ps": 7.6, "percent_of_heat_capacity_that_carries_half_the_heat": 2.5}, "frequency_below_which_heat_is_carried_cm-1": {"50%": 51, "90%": 129}, "percent_of_heat_by_frequency_cm-1": {"0 to 20": 11, "20 to 40": 26, "40 to 60": 23, "60 to 80": 17, "80 to 100": 6, "100 to 120": 4, "120 to 140": 5, "140 to 160": 4, "over 160": 4}, "percent_of_heat_by_branch": {"1": 31, "2": 25, "3": 26, "4": 2, "5": 3, "6": 5, "7 to 18": 8}, "modes_that_carry_the_most_heat": [{"branch": 3, "at": "q = (0, 0, 1/7)", "equivalent_wavevectors": 2, "frequency_cm-1": 20, "speed_km_per_s": 3.8, "lifetime_ps": 120, "percent_of_heat": 2.7}, {"branch": 3, "at": "q = (1/13, 0, 1/7)", "equivalent_wavevectors": 8, "frequency_cm-1": 31, "speed_km_per_s": 4.3, "lifetime_ps": 23, "percent_of_heat": 2.1}, {"branch": 3, "at": "q = (1/13, 0, 0)", "equivalent_wavevectors": 4, "frequency_cm-1": 18, "speed_km_per_s": 3.8, "lifetime_ps": 51, "percent_of_heat": 1.9}, {"branch": 1, "at": "q = (1/13, 0, 1/7)", "equivalent_wavevectors": 8, "frequency_cm-1": 13, "speed_km_per_s": 1.9, "lifetime_ps": 88, "percent_of_heat": 1.5}, {"branch": 1, "at": "q = (1/13, 0, 0)", "equivalent_wavevectors": 4, "frequency_cm-1": 7, "speed_km_per_s": 1.8, "lifetime_ps": 170, "percent_of_heat": 1.4}, {"branch": 2, "at": "q = (1/13, 0, 0)", "equivalent_wavevectors": 4, "frequency_cm-1": 14, "speed_km_per_s": 2.9, "lifetime_ps": 55, "percent_of_heat": 1.2}, {"branch": 1, "at": "q = (2/13, 1/13, 1/7)", "equivalent_wavevectors": 16, "frequency_cm-1": 21, "speed_km_per_s": 2.6, "lifetime_ps": 25, "percent_of_heat": 1.2}, {"branch": 2, "at": "q = (1/13, 0, 1/7)", "equivalent_wavevectors": 8, "frequency_cm-1": 18, "speed_km_per_s": 2.7, "lifetime_ps": 30, "percent_of_heat": 1.1}], "heat_capacity_weighted_anharmonic_linewidth_percent_of_frequency": 1.7, "cubic_forces_at_classical_thermal_displacements_percent_of_harmonic": 23, "four_phonon_percent_of_heat_carrying_phonons_scattering": 22, "tunnelling_percent_of_conductivity": 4}, "ground_state": {"method": "r²SCAN", "program": "dft", "energy_above_hull_meV_per_atom": 7, "magnetic_order": "none"}, "notes_on_the_results": {"notes": ["The conductivity would be 35% higher without four-phonon scattering, and unchanged in the relaxation-time approximation.", "Our own correction for the longest sound waves, which phono3py's mesh samples poorly, gives 7% of the conductivity.", "A separate calculation of its harmonic spectrum, by frozen waves, found no imaginary mode at its own wavevectors.", "The remaining notes are on the crystal's structure and ground state.", "Its volume ends 6% larger than in the measured structure from which it began, which is beyond the usual error.", "The crystal lies 7 meV per atom above another structure of this formula, a measured one (COD 2106673) in space group P2_1/c, whose strongest bonds, judged by their lengths, form layers."]}, "run_times": {"this_property": ["Drawing of randomly displaced supercells: 1 s on 4 vCPUs (AMD EPYC).", "r²SCAN single point, 158 runs: from 7 s (18 atoms, 12 k-points) to 22 s (30 atoms, 12 k-points) on 4 vCPUs (AMD EPYC), summing to 34 min.", "r²SCAN single point, 2 runs (30 atoms, 16 k-points): 6 to 8 s each on 16 vCPUs (AMD EPYC).", "r²SCAN DFPT permittivity and Born charges with their ground state (6 atoms, 75 k-points, 75-point k-mesh for the density and further k-points of its own for the field's response): 9 s on 4 vCPUs (AMD EPYC).", "phono3py and FourPhonon, phonon Boltzmann transport with three-phonon scattering and randomly sampled four-phonon processes, after a fit of force constants to given forces (6 atoms, 2,366 three-phonon q-points): 3.2 min on 16 vCPUs (AMD EPYC).", "Together these used 3.2 vCPU-hours."]}}